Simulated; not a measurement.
{"formula": "Ge4SeS3", "space_group": "P-1", "property": "a dopant's or impurity's charge states, levels and formation energy", "of": {"defect": "interstitial Cl"}, "series": ["Guests between the atoms in Ge4SeS3 (P-1)", "Cl between the atoms in different crystals"], "results": {"r²SCAN+rVV10": {"method": {"name": "r²SCAN+rVV10 supercell at one k-point, searched from several starting structures in PBEsol, corrected for its size, and set against HSE06's band edges, with the energies of the states that are stable or nearly so from a larger supercell of 144 atoms at four k-points", "program": "VASP 6.6.1 for the supercells and the alignment of the band edges, and our DFT code for the host's permittivities, gap in HSE06 and competing phases, with our own scripts for the search, the relaxations and the size correction", "known_error": "As it's run here, against 10 measured levels of interstitials (all in Si or Ge), this method was 0.08 eV off on average, or 7% of the gap (18% at worst), where guessing mid-gap is 27% off. Any that it didn't find in the gap (2) count as at its edge. That passed our mark. The tests of the method as it's run here weren't blind: the calculation, and our rules for which values count, were refined after results on those cases had been seen, though nothing was fitted to them. Formation energies were checked only for 8 interstitial 3d metals in Si, and were 0.43 eV (16%) from measured ones on average, and mostly too low.", "formation_energies": "They are VASP's, all lowered by 0.01 eV, which is our DFT code's difference from it on single points at a charge of −1, each with its own elements. That is because VASP's PAW files here are lighter."}, "values": {"host_band_gap_in_HSE06_eV": 1.62, "stable_charges": [1, -1], "further_charges_may_be_stable": true, "transition_levels": [{"charges": "+1/-1", "above_valence_band_eV": 0.67, "below_conduction_band_eV": 0.95}], "formation_energy_with_fermi_level_at_valence_band_top_eV": {"+2": 1.91, "+1": 0.98, "-1": 2.33}, "formation_energy_with_fermi_level_in_mid_gap_eV": 1.52, "growth_for_these_energies": {"favours_the_defect": "most", "chemical_potentials_from_elements_at_0_K_eV": {"Cl": -1.44}, "in_equilibrium_with": ["the phases into which the crystal would decompose, in its place", "elemental Ge", "solid GeCl₄ from the Materials Project"]}}, "bader_charges": {"method": "Bader's partition of r²SCAN+rVV10's density in our DFT code, on VASP's structures and spins, in units of e. They are usually much smaller than formal charges.", "by_the_cell's_charge": {"+1": {"guest": -0.58, "nearest_neighbours": [{"element": "Ge", "count": 1, "mean_charge": 1.38, "in_the_perfect_crystal": 0.8}]}, "−1": {"guest": -0.61, "nearest_neighbours": [{"element": "Ge", "count": 1, "mean_charge": 0.93, "in_the_perfect_crystal": 0.86}]}}}, "second_code": {"method": "Our DFT code repeated the stable states in r²SCAN+rVV10 as single points on VASP's structures and spins, with its own PAW files and its own energies of the elements. It then searched each for a lower electronic state, with the spin free and the atoms held. The structures, the band edges, any change in a larger supercell and any hydrogen-like estimate are taken from the first calculation, so those aren't checked.", "formation_energy_from_the_elements_in_mid_gap": {"VASP_eV": 0.09, "dft_eV": 0.08}, "search_by_charge": {"+1": "It found no state more than 0.05 eV lower.", "−1": "It found no state more than 0.05 eV lower."}}}, "HSE06": {"method": {"name": "HSE06 supercell at one k-point, with the atoms relaxed from where r²SCAN+rVV10 left them after a search in PBEsol, and corrected for its size, with r²SCAN+rVV10's changes of energy in a larger supercell of 144 atoms at four k-points", "program": "Our DFT code, after the semilocal runs in VASP 6.6.1, with our own scripts for the search, the relaxations and the size correction", "known_error": "As it's run here, against 9 measured levels of interstitials (all in Si or Ge), this method was 0.13 eV off on average, or 12% of the gap (28% at worst), where guessing mid-gap is 26% off. Any that it didn't find in the gap (2) count as at its edge. That missed our pass mark, since it lacked over a fifth of the levels. It gave no value for 1 more. The tests of the method as it's run here weren't blind: the calculation, and our rules for which values count, were refined after results on those cases had been seen, though nothing was fitted to them."}, "values": {"host_band_gap_eV": 1.64, "stable_charges": null, "transition_levels": [{"charges": "+1/-1", "above_valence_band_eV": null, "below_conduction_band_eV": null}]}}, "DD-RSH-CAM": {"method": {"name": "DD-RSH-CAM supercell at one k-point, with the atoms relaxed from where r²SCAN+rVV10 left them after a search in PBEsol, and corrected for its size, with r²SCAN+rVV10's changes of energy in a larger supercell of 144 atoms at four k-points", "program": "Our DFT code, after the semilocal runs in VASP 6.6.1, with our own scripts for the search, the relaxations and the size correction", "known_error": "As it's run here, against 9 measured levels of interstitials (all in Si or Ge), this method was 0.23 eV off on average, or 20% of the gap (54% at worst), and mostly too high, where guessing mid-gap is 26% off. Any that it didn't find in the gap (2) count as at its edge. That missed our pass mark, since it lacked over a fifth of the levels. It gave no value for 1 more. The tests of the method as it's run here weren't blind: the calculation, and our rules for which values count, were refined after results on those cases had been seen, though nothing was fitted to them."}, "values": {"host_band_gap_eV": 1.57, "stable_charges": null, "transition_levels": [{"charges": "+1/-1", "above_valence_band_eV": null, "below_conduction_band_eV": null}]}}}, "formation_energy_from_the_elements_in_mid_gap": {"about": "The guest comes from its element at 0 K, and any atom that it replaces returns to its own, so no compound limits their chemical potentials. The Fermi level is in the middle of HSE06's gap, and each method has its own lowest charge there. The elements have r²SCAN's structures and magnetic orders in each method, but for weak moments and moves worth under 0.05 eV, and any change that r²SCAN found in a larger supercell is added in each. Unless it's noted otherwise, the r²SCAN and rev-vdW-DF2 values are VASP's, shifted by our DFT code's difference from it on single points in r²SCAN. The HSE06 value comes from the same code and supercells as its levels, with no dispersion forces. The rev-vdW-DF2 value comes from single points in VASP on r²SCAN's structures and spins, at each charge within 0.5 eV of the lowest in r²SCAN. HSE06's and rev-vdW-DF2's formation energies haven't been checked against measurements.", "r²SCAN+rVV10": {"program": "VASP, shifted towards our DFT code", "charge": -1, "energy_eV": 0.08}, "HSE06": {"no_value": "It isn't settled in this method."}, "rev-vdW-DF2": {"program": "VASP, shifted towards our DFT code", "charge": -1, "energy_eV": 0.03}, "agreement": {"on_the_sign": "too near zero to tell", "spread_eV": 0.05}}, "explaining_quantities": {"about": "These are for the first supercell, and the charges that came out stable, except those whose energy is only an estimate. Each functional relaxes from the last one's structure, and stops once it's predicted to gain under 8 meV more (16 in r²SCAN, after its first step), so distances may be a few hundredths of an Å off its own minimum, or still the last one's. One k-point can split bonds that should be equal, by as much as 6% for a soft centre in a narrow gap, and so a splitting of that size doesn't show a real distortion. A guest's move off its site may be false too. Orbitals are Kohn–Sham ones at the supercell's one k-point, which misses the band edges, and count from that functional's own valence-band top with no correction for the cell's charge, so they aren't transition levels. The nearest atoms needn't all be bonded.", "host_band_edges_on_r²SCAN+rVV10's_structure_with_the_mean_potentials_aligned": {"r²SCAN+rVV10": {"valence_band_top_eV": 0.0, "conduction_band_bottom_eV": 1.24}, "HSE06": {"valence_band_top_eV": -0.19, "conduction_band_bottom_eV": 1.43}}, "host_static_permittivity_in_r²SCAN_principal_values": [16.8, 17.2, 20.9], "r²SCAN+rVV10": {"moments_and_shares": "within VASP's atomic spheres", "by_charge": {"+1": {"nearest_atoms_Å": {"Ge": [2.13, 2.91, 2.92], "Se": [3.08]}, "largest_move_of_a_host_atom_Å": 1.1, "the_cell's_moment_μB": 0, "highest_filled_orbital": {"eV": -0.23, "percent_on_the_guest": 0}, "lowest_empty_orbital": {"eV": 1.3, "percent_on_the_guest": 1}}, "-1": {"nearest_atoms_Å": {"Ge": [2.23, 2.93, 2.99], "S": [3.09]}, "largest_move_of_a_host_atom_Å": 1.54, "the_cell's_moment_μB": 0, "highest_filled_orbital": {"eV": 0.06, "percent_on_the_guest": 1}, "lowest_empty_orbital": {"eV": 1.36, "percent_on_the_guest": 0}}}}, "HSE06": {"moments_and_shares": "Hirshfeld's and Voronoi's, in our DFT code", "by_charge": {"+1": {"is_settled": false, "nearest_atoms_Å": {"Ge": [2.11, 2.93, 2.93], "Se": [3.09]}, "largest_move_of_a_host_atom_Å": 1.07, "the_cell's_moment_μB": 0, "highest_filled_orbital": {"eV": -0.24, "percent_on_the_guest": 0}, "lowest_empty_orbital": {"eV": 1.71, "percent_on_the_guest": 0}}, "-1": {"is_settled": false, "nearest_atoms_Å": {"Ge": [2.21, 2.95, 3.0], "S": [3.1]}, "largest_move_of_a_host_atom_Å": 1.52, "the_cell's_moment_μB": 0, "highest_filled_orbital": {"eV": 0.06, "percent_on_the_guest": 1}, "lowest_empty_orbital": {"eV": 1.76, "percent_on_the_guest": 0}}}}, "DD-RSH-CAM": {"moments_and_shares": "Hirshfeld's and Voronoi's, in our DFT code", "by_charge": {"+1": {"is_settled": false, "nearest_atoms_Å": {"Ge": [2.12, 2.93, 2.93], "Se": [3.09]}, "largest_move_of_a_host_atom_Å": 1.08, "the_cell's_moment_μB": 0, "highest_filled_orbital": {"eV": -0.22, "percent_on_the_guest": 0}, "lowest_empty_orbital": {"eV": 1.67, "percent_on_the_guest": 0}}, "-1": {"is_settled": false, "nearest_atoms_Å": {"Ge": [2.22, 2.94, 3.0], "S": [3.1]}, "largest_move_of_a_host_atom_Å": 1.53, "the_cell's_moment_μB": 0, "highest_filled_orbital": {"eV": 0.05, "percent_on_the_guest": 1}, "lowest_empty_orbital": {"eV": 1.71, "percent_on_the_guest": 0}}}}}, "structure": {"host": {"relaxed_in": "r²SCAN+rVV10", "relaxed_by": "our DFT code", "cell": {"a": 5.773, "b": 5.773, "c": 11.269, "alpha": 101.96, "beta": 101.63, "gamma": 101.46}, "sites": [["Ge", "2i", 0.1141, 0.2519, 0.1172], ["Ge", "2i", 0.2436, 0.6238, 0.6297], ["Ge", "2i", 0.2426, 0.8629, 0.371], ["Ge", "2i", 0.3783, 0.2491, 0.8775], ["Se", "2i", 0.299, 0.2985, 0.3499], ["S", "2i", 0.1939, 0.2135, 0.657], ["S", "2i", 0.2077, 0.6946, 0.1495], ["S", "2i", 0.2966, 0.8087, 0.8512]], "starting_structure": "an ordered model of a disordered alloy, made by putting other elements into a structure from the Materials Project or the Crystallography Open Database and relaxing it with the learned potential PET-OMat"}, "defect_in_r²SCAN+rVV10": {"supercell_vectors_Å": [[2.353, -11.303, 0.0], [-11.546, -0.059, -0.001], [-3.515, 2.827, -10.665]], "the_16_nearest_atoms_from_the_guest_by_charge_Å": {"+1": [["Ge", -1.08, 0.83, -1.64], ["Ge", -0.89, -1.82, 2.09], ["Ge", 1.6, 1.22, 2.11], ["Se", 0.57, -2.85, -1.02], ["Se", 1.64, -1.35, 2.25], ["S", 2.93, -0.04, -1.12], ["S", -1.91, 1.53, 2.34], ["S", -0.05, -0.02, -3.41], ["S", -3.13, 0.05, -1.36], ["Se", -0.83, 3.11, -1.16], ["Ge", -2.71, -2.34, -0.85], ["Ge", 1.79, 3.23, -0.82], ["Ge", 3.09, -2.44, -0.81], ["Ge", 2.43, 0.41, -3.46], ["Ge", 0.04, -2.54, -3.51], ["S", 2.19, 2.8, -3.18]], "-1": [["Ge", 1.11, -0.88, -1.72], ["Ge", -1.64, -1.1, 2.16], ["Ge", 0.77, 1.82, 2.25], ["S", -2.98, 0.08, -0.79], ["S", -0.64, 2.94, -0.74], ["S", -1.65, 1.36, 2.5], ["S", -0.39, 0.36, -3.25], ["S", 3.21, 0.01, -0.75], ["S", 0.77, -3.16, -0.68], ["S", 1.78, -1.45, 2.46], ["Ge", -1.6, -3.23, -0.35], ["Ge", 2.84, 2.36, -0.37], ["Ge", -2.99, 2.48, -0.39], ["Ge", -2.64, -0.27, -3.16], ["Ge", -0.31, 2.7, -3.12], ["Se", -2.19, -2.78, -2.84]]}}}, "notes": {"on all the methods": ["Charges from +3 to −1 were calculated, in a supercell of 64 atoms whose images lie 11.5 Å apart. There, at one mean-value k-point, away from Γ, VASP relaxed 157 defect structures with PBEsol, and then, with r²SCAN+rVV10, the best at each charge that the defect held. A relaxation stops, often at its first step in the second functional, once it is predicted to gain under 4 meV more in the first or 8 meV in the second (16 after its first step), and that gain is counted. One that runs out of steps may have up to 50 meV left. The size correction (after Kumagai and Oba) uses a static permittivity of 17 to 21 by axis. Of the structures in PBEsol, 72 began from random places, at charges of +1, 0 and −1, and four of these came to no usable end. An earlier best structure at each such charge was also relaxed further in PBEsol, towards a tolerance of 0.2 meV. Where PBEsol left other forms near the best there, the lowest few were relaxed in r²SCAN+rVV10 too. Last, nine in PBEsol began from the best structure of a nearby charge. That stage found no clearly lower state that is counted.", "Only its likeliest places and some random ones were calculated, so a lower one may have been missed.", "A guest that takes a host atom's site, and leaves that atom between the others, can count as this defect too, but the search often misses such forms. The values aren't compared with those of the two as separate defects, which may cost less.", "Only the nearest neighbours are listed, so longer bonds may be left out.", "Every value leaves out spin–orbit coupling, which in r²SCAN+rVV10 hardly changes the host's gap.", "The host was relaxed with its symmetry kept. On a coarser k-mesh that both codes took, VASP's gap with the supercell's PAW files differs from our DFT code's in HSE06 by +0.005 eV (+0.3%), and in DD-RSH-CAM by +0.045 eV (+2.9%). The conduction-band bottom is set by our DFT code's gap, so depths below it from VASP's cells would change by as much against VASP's own.", "DD-RSH-CAM's share of exact exchange comes from the electronic permittivity in r²SCAN, and wasn't made self-consistent. Fitted to the screening in the random-phase approximation on r²SCAN's bands, its inverse range is 1.26 Å⁻¹.", "The search can still miss a lower structure. In 91 settled defects of a random sample, twelve further random starting structures at each charge that they held lowered the least energy at some Fermi level by over 0.1 eV in 11, in r²SCAN's first supercell. The median of those falls was 0.4 eV (17% of the gap), and the largest 1.9 eV. Counting unstable charges too, 27 of 424 states fell by over 0.1 eV. This record's search had one more round than was tested there, and how often that still misses a structure wasn't measured.", "To scale any error here, 0.1 eV is 6.2% of this crystal's gap in HSE06. The tests and other runs of ours that the methods' notes cite mostly used earlier builds of the programs."], "on r²SCAN+rVV10": ["Aligned by the mean electrostatic potential, HSE06's valence-band top lies 0.19 eV below r²SCAN+rVV10's, and its conduction-band bottom 0.19 eV above r²SCAN+rVV10's, whose gap is 1.24 eV with the supercell's settings. Unless it is said below, a deep level stays put while those edges move, so its depth changes by that edge's shift.", "With r²SCAN+rVV10, VASP also relaxed the states that are stable or nearly so in a larger supercell, of 144 atoms whose images lie 15.3 Å apart, and corrected them likewise. That changed their energies by −0.02 eV at +1 and −0.28 eV at −1. In that cell they and the perfect crystal were last relaxed with four k-points in place of one, which by itself changed their energies by up to 0.05 eV. The results include those changes, while the structures are the first cell's. Any other charge takes the change of the nearest one that was repeated. Counting from the valence-band top, the first cell alone gave (+1/−1) unsettled at 0.80 eV. A still larger cell might move the formation energy by up to as much again, either way.", "The level (+1/−1) is where those two charges cross, but the charge 0 may be stable between them, since the search for a trapped hole found, as its lowest, one that has at most a quarter of its orbital on any one atom, and whose depth this method can't give. Such a carrier can still be a small polaron that one atom shares with its neighbours. By r²SCAN or r²SCAN+rVV10, with the self-interaction taken out, most that we examined had over two thirds of their orbital on seven atoms. The charge of +1 may not be stable at all, since the state at a charge of 0 may lie lower.", "At a charge of −1, it has 1 Ge at 2.23 Å, and one Ge atom has moved 1.5 Å away from it. At a charge of +1, it has 1 Ge at 2.13 Å, and one Ge atom has moved 1.1 Å away from it.", "At a charge of +3 it or the atoms near it can rearrange, but the best such structure that was found misses being stable by 0.70 eV where it comes nearest: it has 3 Ge at 2.40 to 2.84 Å, and one Se atom has moved 2.2 Å away from it.", "These energies put the crystal 27 meV per atom above its competing phases of other formulas, which is within the functional's error, so it is taken as level with them, which narrows the chemical potentials' range or fixes them. From its element at 0 K, whatever else that would form, it costs 1.44 eV less.", "These further numbers aren't settled. A state at a charge of 0 isn't counted, since a carrier might trap itself more deeply. If it is counted, then by r²SCAN+rVV10's own states, at +3, +2, +1, 0 and −1, the metastable (0/−1) lies 0.47 eV above the valence-band top. At a charge of 0 the search for a trapped hole found one that is bound by 0.55 eV, but only 22% of it lies on its leading atom. The distortion that traps the hole costs 0.40 eV, so that its light would peak at 0.67 eV.", "Cl₂ is taken as no richer than at 1000 K and 1 bar, and all else is at 0 K.", "The supercell's shape and volume were held, and the strain around this Cl reaches its images, so the formation energies may be too high or too low.", "The chemical potentials rest on energies at 0 K in r²SCAN+rVV10, by our DFT code, of the elements, the host and any competing phases, each relaxed within its symmetry and searched for lower magnetic states in small cells. Those phases were picked from lists of known and predicted crystals by earlier calculations and learned potentials' estimates, so one may have been missed. Unmeasured cells that seem to be only the host with a little of the guest weren't counted.", "The potentials depend on a compound that is made of molecules, and is counted as a solid at 0 K. If it's a gas in a real growth, the defect's cost could differ by an eV or more."], "on HSE06": ["Our DFT code then relaxed the perfect cell and five of the defect's structures in HSE06, on the same lattice but without dispersion forces. The perfect cell's atoms moved by up to 0.02 Å, which gained 0.02 eV, and the defect's structures were given the same moves beforehand. The valence-band top and the gap of 1.64 eV are HSE06's by our DFT code for the crystal's own cell, whose atoms were relaxed likewise, but on a k-mesh and with its symmetry kept. That widened the gap by 0.02 eV.", "At each structure's end our DFT code searched for a lower electronic state, with the net spin free. The atoms were held in that search, so it can miss a state that is lower only once they have moved. For the states that count it found none more than 0.03 eV lower.", "With r²SCAN+rVV10, VASP also relaxed the states that are stable or nearly so in a larger supercell, of 144 atoms whose images lie 15.3 Å apart, and corrected them likewise. That changed their energies by −0.02 eV at +1 and −0.28 eV at −1. In that cell they and the perfect crystal were last relaxed with four k-points in place of one, which by itself changed their energies by up to 0.05 eV. HSE06 wasn't run in that cell, and its energies at those charges are given the same changes. Any other charge takes the change of the nearest one that was repeated.", "As the Fermi level rises through the gap, the defect's charge seems to go from +1 to −1. (+1/−1) isn't settled: at a charge of 0, the search for a trapped hole found, as its lowest, one that has at most a quarter of its orbital on any one atom, and whose depth this method can't give. Such a carrier can still be a small polaron that one atom shares with its neighbours. By r²SCAN or r²SCAN+rVV10, with the self-interaction taken out, most that we examined had over two thirds of their orbital on seven atoms. Whatever that state's energy, the charges +1 and −1 cross 0.76 eV above the valence-band top and 0.88 eV below the conduction-band bottom, so the acceptor level is at least that deep. The charge of +1 may not be stable at all, since the state at a charge of 0 may lie lower.", "Counting from the valence-band top, the study from r²SCAN+rVV10's energies, in HSE06's gap of 1.62 eV on r²SCAN's structure, has (+1/−1) unsettled at 0.67 eV.", "At a charge of −1, it has 1 Ge at 2.21 Å, and one Ge atom has moved 1.5 Å away from it. At a charge of +1, it has 1 Ge at 2.11 Å, and one Ge atom has moved 1.1 Å away from it.", "At a charge of +3 it can rearrange, but the best such structure that was found misses being stable by 0.61 eV where it comes nearest: it has 3 Ge at 2.38 to 2.87 Å, and one Se atom has moved 2.2 Å away from it.", "The defect's own relaxation in HSE06 gained 0.02 eV at +3, 0.02 eV at +2, 0.02 eV at +1 and 0.02 eV at −1.", "These further numbers aren't settled. A state at a charge of 0 isn't counted, since a carrier is held only weakly or loosely, and a distortion that wasn't calculated might trap it. If it is counted, then by HSE06's own states, at +3, +2, +1, 0 and −1, the metastable (0/−1) lies 0.51 eV above the valence-band top, and the uncounted state at a charge of 0 misses being stable by 0.25 eV."], "on DD-RSH-CAM": ["Our DFT code then relaxed the perfect cell and five of the defect's structures in DD-RSH-CAM, on the same lattice but without dispersion forces. The perfect cell's atoms moved by up to 0.01 Å, which gained 0.01 eV, and the defect's structures were given the same moves beforehand. The valence-band top and the gap of 1.57 eV are DD-RSH-CAM's by our DFT code for the crystal's own cell, whose atoms were relaxed likewise, but on a k-mesh and with its symmetry kept. That widened the gap by 0.01 eV. DD-RSH-CAM's share of exact exchange falls from 100% at short range to 9% at long range, which is the inverse of the crystal's electronic permittivity, and is half way between at 0.4 Å.", "At each structure's end our DFT code searched for a lower electronic state, with the net spin free. The atoms were held in that search, so it can miss a state that is lower only once they have moved. For the states that count it found none more than 0.03 eV lower.", "With r²SCAN+rVV10, VASP also relaxed the states that are stable or nearly so in a larger supercell, of 144 atoms whose images lie 15.3 Å apart, and corrected them likewise. That changed their energies by −0.02 eV at +1 and −0.28 eV at −1. In that cell they and the perfect crystal were last relaxed with four k-points in place of one, which by itself changed their energies by up to 0.05 eV. DD-RSH-CAM wasn't run in that cell, and its energies at those charges are given the same changes. Any other charge takes the change of the nearest one that was repeated.", "As the Fermi level rises through the gap, the defect's charge seems to go from +1 to −1. (+1/−1) isn't settled: at a charge of 0, the search for a trapped hole found, as its lowest, one that has at most a quarter of its orbital on any one atom, and whose depth this method can't give. Such a carrier can still be a small polaron that one atom shares with its neighbours. By r²SCAN or r²SCAN+rVV10, with the self-interaction taken out, most that we examined had over two thirds of their orbital on seven atoms. Whatever that state's energy, the charges +1 and −1 cross 0.76 eV above the valence-band top and 0.82 eV below the conduction-band bottom, so the acceptor level is at least that deep. The charge of +1 may not be stable at all, since the state at a charge of 0 may lie lower.", "Counting from the valence-band top, the study from r²SCAN+rVV10's energies, in HSE06's gap of 1.6 eV, has (+1/−1) unsettled at 0.67 eV.", "At a charge of −1, it has 1 Ge at 2.22 Å, and one Ge atom has moved 1.5 Å away from it. At a charge of +1, it has 1 Ge at 2.12 Å, and one Ge atom has moved 1.1 Å away from it.", "At a charge of +3 it can rearrange, but the best such structure that was found misses being stable by 0.60 eV where it comes nearest: it has 3 Ge at 2.38 to 2.88 Å, and one Se atom has moved 2.2 Å away from it.", "The defect's own relaxation in DD-RSH-CAM gained 0.02 eV at +3, 0.02 eV at +2, 0.02 eV at +1 and 0.02 eV at −1.", "These further numbers aren't settled. A state at a charge of 0 isn't counted, since a carrier is held only weakly or loosely, and a distortion that wasn't calculated might trap it. If it is counted, then by DD-RSH-CAM's own states, at +3, +2, +1, 0 and −1, the metastable (0/−1) lies 0.52 eV above the valence-band top, and the uncounted state at a charge of 0 misses being stable by 0.23 eV."]}, "run_times": ["HSE06 single point, with a search for lower states, in our DFT code (64 atoms): 266 s on 8 vCPUs (AMD EPYC).", "HSE06 relaxation, with a search for lower states, in our DFT code, 6 runs (64 to 65 atoms): 458 to 2,337 s each on 8 vCPUs (AMD EPYC, Intel Xeon).", "HSE06 band edges of the host in our DFT code, 2 runs (16 atoms): 74 to 84 s each on 16 vCPUs (Intel Xeon).", "HSE06 relaxation of the host's own cell in our DFT code (16 atoms): 64 s on 8 vCPUs (Intel Xeon).", "DD-RSH-CAM single point, with a search for lower states, in our DFT code (64 atoms): 1,151 s on 8 vCPUs (Intel Xeon).", "DD-RSH-CAM relaxation, with a search for lower states, in our DFT code, 6 runs (64 to 65 atoms): 534 to 3,330 s each on 8 vCPUs (AMD EPYC, Intel Xeon).", "DD-RSH-CAM band edges of the host in our DFT code, 2 runs (16 atoms): 119 to 123 s each on 16 vCPUs (Intel Xeon).", "DD-RSH-CAM relaxation of the host's own cell in our DFT code (16 atoms): 215 s on 8 vCPUs (Intel Xeon).", "HSE06 single point of a reference in our DFT code (2 atoms): 5 s on 8 vCPUs (AMD EPYC).", "r²SCAN+rVV10 single point, with a search for lower states, in our DFT code, 3 runs (64 to 65 atoms): 84 to 96 s each on 8 vCPUs (AMD EPYC, Intel Xeon).", "r²SCAN+rVV10 single point of a reference in our DFT code (2 atoms): 4 s on 8 vCPUs (AMD EPYC)."]}